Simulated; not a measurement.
{"formula": "Ca3V2O8", "space_group": "C2/m", "property": "barrier to an ion's migration", "of": {"ion": "Ca", "charge": 2, "mechanism": "vacancy", "path": "the easiest"}, "method": {"name": "a search for hops in the learned potential PET-MAD, which gave no path to be calculated in r²SCAN", "program": "UPET 0.3.1 and ASE 3.30", "known_error": "For doubly charged ions in crystals without moments we have compared only four barriers with measurements, which plain r²SCAN missed by 0.1 to 0.3 eV, three of them too low."}, "notes": ["Within one search, any second potential only recalculates the energies, with no atom moved, and its figures aren't given here.", "The remaining notes are on the crystal's structure and ground state.", "In our tests on thirteen oxides of pentavalent V, the gap in r²SCAN was from 13% narrower than the measured one to 30% wider, and more often wider."], "values": {"barrier_eV": null}, "structure": {"cell": {"a": 9.819, "b": 5.498, "c": 6.838, "beta": 114.37}, "sites": [["Ca", "2a", 0, 0, 0], ["Ca", "4i", 0.1763, 0, 0.5851], ["V", "4i", 0.3943, 0, 0.2079], ["O", "4i", 0.2577, 0, 0.3055], ["O", "4i", 0.3177, 0, 0.9387], ["O", "8j", -0.0013, 0.2407, 0.2947]], "relaxed_in": "r²SCAN", "starting_structure": "a calculated one from the Materials Project"}, "ground_state": {"method": "r²SCAN", "program": "dft", "energy_above_hull_meV_per_atom": 0, "magnetic_order": "none"}, "notes_on_the_results": {"notes": ["No barrier is given, since in the learned potential PET-MAD the atoms round the vacancy rearrange too far for it to be followed from site to site. That rests on structures that the potential relaxed and DFT didn't."]}, "run_times": {"this_property": ["The learned potential PET-MAD, relaxations and nudged elastic bands for a vacancy's hops, unfinished (51 atoms): 70 s on 16 vCPUs (Intel Xeon)."]}}